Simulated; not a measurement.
{"formula": "GeSi2As3", "space_group": "C2/m", "property": "electric field gradients and quadrupole couplings", "method": {"name": "r²SCAN+rVV10", "program": "dft", "known_error": "In our tests on 74 crystals, 83 quadrupole couplings of various elements lay typically 10% from the measured ones, and within 25% four times in five, though small ones can be far off."}, "notes": ["The gradients are for atoms at rest. Vzz is the tensor's principal value of largest size. A coupling is the size of eQVzz/h, for the isotope's tabulated quadrupole moment Q (Stone, IAEA, INDC(NDS)-0833, 2021). A site's number counts its element's sites in the structure's order."], "caution": "The crystal's structure or ground state is in some doubt; see the notes after the results.", "structure": {"cell": {"a": 16.132, "b": 3.707, "c": 9.63, "beta": 105.05}, "sites": [["Ge", "4i", 0.0682, 0, 0.0923], ["Si", "4i", 0.262, 0, 0.7066], ["Si", "4i", 0.3683, 0, 0.582], ["As", "4i", 0.0388, 0, 0.3325], ["As", "4i", 0.3344, 0, 0.3269], ["As", "4i", 0.3426, 0, 0.9507]], "relaxed_in": "r²SCAN+rVV10", "starting_structure": "a calculated one from the Open Quantum Materials Database"}, "values": {"sites": {"Ge": {"Vzz_1e21_V_per_m2": -3.34, "asymmetry": 0.45, "isotope": "73Ge", "quadrupole_coupling_size_MHz": 15.8, "highest_NQR_line_MHz": 2.59}, "Si1": {"Vzz_1e21_V_per_m2": -1.97, "asymmetry": 0.2}, "Si2": {"Vzz_1e21_V_per_m2": -2.05, "asymmetry": 0.0}, "As1": {"Vzz_1e21_V_per_m2": -10.3, "asymmetry": 0.57, "Vzz_axis": "at 54° to its shortest bond (to Si)", "isotope": "75As", "quadrupole_coupling_size_MHz": 77.7, "highest_NQR_line_MHz": 40.9}, "As2": {"Vzz_1e21_V_per_m2": -10.2, "asymmetry": 0.04, "Vzz_axis": "at 63° to its shortest bond (to Si)", "isotope": "75As", "quadrupole_coupling_size_MHz": 77.0, "highest_NQR_line_MHz": 38.5}, "As3": {"Vzz_1e21_V_per_m2": -8.3, "asymmetry": 0.34, "Vzz_axis": "at 37° to its shortest bond (to Si)", "isotope": "75As", "quadrupole_coupling_size_MHz": 62.4, "highest_NQR_line_MHz": 31.8}}}, "ground_state": {"method": "r²SCAN+rVV10", "program": "dft", "energy_above_hull_meV_per_atom": 0, "magnetic_order": "none"}, "notes_on_the_results": {"notes": ["By Löwdin's projections, As1's p orbital along the axis of Vzz holds 1.32 electrons, and the two across it 1.07 each on average; As2's p orbital along the axis of Vzz holds 1.34 electrons, and the two across it 1.06 each on average; As3's p orbital along the axis of Vzz holds 1.27 electrons, and the two across it 1.07 each on average. These counts move charge from anions to cations, so they compare only between sites with like neighbours, and to about 0.03 electron. In our tests such counts followed large changes of a gradient, but not always those of about 10%.", "The remaining notes are on the crystal's structure and ground state.", "At its size, the gap in r²SCAN+rVV10 is typically 20 to 40% too narrow, by our tests, and can be under half the real one."]}, "run_times": {"this_property": ["r²SCAN+rVV10 single point with electric field gradients (12 atoms, 144 k-points): 9 s on 16 vCPUs (AMD EPYC).", "r²SCAN+rVV10 single point (12 atoms, 144 k-points): 11 s on 16 vCPUs (AMD EPYC).", "Together these used 5.3 vCPU-minutes."]}}